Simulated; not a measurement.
{"formula": "C8H20AlN3", "space_group": "P-1", "property": "effective masses", "method": {"name": "r²SCAN+rVV10 without spin–orbit coupling or phonons, as the bare bands' conductivity masses, averaged over each edge's carriers at 300 K", "program": "The DFT code and BoltzTraP2 26.3.1"}, "notes": ["A carrier's mass is the harmonic mean over directions.", "The distance to the next band is the least at one k-point, among the states within 0.1 eV of the edge.", "A density-of-states mass gives the effective density of states at 300 K, and can lie under the conductivity mass where a band isn't parabolic.", "Coordinates of k are in the reciprocal axes of the conventional cell.", "The remaining notes are on the crystal's structure and ground state.", "In a crystal of molecules, the gap in r²SCAN+rVV10 was typically 35 to 45% narrower than by G₀W₀ in our tests."], "caution": "Some of these results are doubtful; see the notes after them.", "structure": {"cell": {"a": 6.503, "b": 8.953, "c": 9.583, "alpha": 78.19, "beta": 73.26, "gamma": 74.94}, "sites": [["N", "2i", 0.0029, 0.4279, 0.3321], ["N", "2i", 0.0352, 0.3064, 0.1126], ["N", "2i", 0.1251, 0.1505, 0.3342], ["H", "2i", 0.0556, 0.8034, 0.2058], ["H", "2i", 0.114, 0.2719, 0.5015], ["H", "2i", 0.1289, 0.0597, 0.8861], ["H", "2i", 0.1876, 0.8036, 0.9296], ["H", "2i", 0.2024, 0.4681, 0.128], ["H", "2i", 0.174, 0.0644, 0.1385], ["H", "2i", 0.2116, 0.5531, 0.4617], ["H", "2i", 0.2274, 0.1511, 0.7083], ["H", "2i", 0.2298, 0.7875, 0.7413], ["H", "2i", 0.2105, 0.9944, 0.5127], ["H", "2i", 0.2431, 0.9083, 0.3553], ["H", "2i", 0.3051, 0.6452, 0.5721], ["H", "2i", 0.3067, 0.6198, 0.8664], ["H", "2i", 0.319, 0.4409, 0.609], ["H", "2i", 0.3204, 0.3057, 0.3359], ["H", "2i", 0.3531, 0.1894, 0.1301], ["H", "2i", 0.4384, 0.0146, 0.3576], ["H", "2i", 0.4346, 0.7916, 0.1175], ["H", "2i", 0.4402, 0.6178, 0.2412], ["H", "2i", 0.5165, 0.387, 0.9469], ["Al", "2i", 0.162, 0.3413, 0.8923], ["C", "2i", 0.0319, 0.4531, 0.1742], ["C", "2i", 0.1087, 0.1713, 0.8136], ["C", "2i", 0.1489, 0.2894, 0.3814], ["C", "2i", 0.1866, 0.7284, 0.8537], ["C", "2i", 0.1843, 0.1697, 0.175], ["C", "2i", 0.2198, 0.5534, 0.574], ["C", "2i", 0.2624, 0.0101, 0.3927], ["C", "2i", 0.4789, 0.3312, 0.8685]], "relaxed_in": "r²SCAN+rVV10", "starting_structure": "a measured one from the Crystallography Open Database"}, "values": {"electron_mass_mₑ": 0.86, "electron_masses_by_direction_mₑ": {"at 16° from [110]": 0.7, "at 8° from [1−11]": 0.85, "at 14° from [10−1]": 1.1}, "electron_density_of_states_mass_mₑ": 0.86, "effective_density_of_conduction_states_at_300_K_per_cm3": 2e+19, "conduction_bottom_at": "Γ", "distance_to_the_next_conduction_band_eV": 0.75, "hole_mass_mₑ": 8.4, "hole_masses_by_direction_mₑ": {"at 9° from a": 4.6, "at 20° from [10−1]": 10, "at 16° from the normal to the ac plane": 24}, "hole_density_of_states_mass_mₑ": 6.1, "effective_density_of_valence_states_at_300_K_per_cm3": 3.8e+20, "valence_top_at": "zone-boundary point k = (0, 0.5, 0.5)", "distance_to_the_next_valence_band_eV": 0.15}, "ground_state": {"method": "r²SCAN+rVV10", "program": "dft", "energy_above_hull_meV_per_atom": 210, "magnetic_order": "none"}, "notes_on_the_results": {"notes": ["The remaining notes are on the crystal's structure and ground state.", "Its volume ends 5% smaller than in the measured structure from which it began. The calculation leaves out thermal and zero-point expansion."], "on_the_method": {"known_error": "We have no test on crystals of molecules or on bands as narrow as its holes', whose masses depend strongly on the functional, and whose real carriers often hop as small polarons."}}, "run_times": {"this_property": ["r²SCAN+rVV10 single point with band energies, 5 runs (64 atoms, 18 k-points): from 13 s (bands at 62 k-points) to 36 s (bands at 320 k-points) on 16 vCPUs, summing to 2.2 min.", "BoltzTraP2, band interpolation and Boltzmann transport (64 atoms, 5 bands, 576 irreducible k-points): 4 s on 4 vCPUs (Intel Xeon).", "Together these used 35 vCPU-minutes."]}}